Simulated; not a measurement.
{"formula": "GaSb", "space_group": "F-43m", "property": "a dopant's or impurity's charge states, levels and formation energy", "of": {"defect": "interstitial Mg"}, "series": ["Guests between the atoms in GaSb (F-43m)", "Mg between the atoms in different crystals"], "results": {"r²SCAN+rVV10": {"method": {"name": "r²SCAN+rVV10 supercell at one k-point, searched from several starting structures in PBEsol, with more supplied afterwards, corrected for its size, and set against HSE06's band edges, with the energies of the states that are stable or nearly so from a larger supercell of 128 atoms at four k-points", "program": "VASP 6.6.1 for the supercells and the alignment of the band edges, and our DFT code for the host's permittivities, gap in HSE06 and competing phases, with our own scripts for the search, the relaxations and the size correction", "known_error": "As it's run here, against 10 measured levels of interstitials (all in Si or Ge), this method was 0.08 eV off on average, or 7% of the gap (18% at worst), where guessing mid-gap is 27% off. Any that it didn't find in the gap (2) count as at its edge. That passed our mark. The tests of the method as it's run here weren't blind: the calculation, and our rules for which values count, were refined after results on those cases had been seen, though nothing was fitted to them. Formation energies were checked only for 8 interstitial 3d metals in Si, and were 0.43 eV (16%) from measured ones on average, and mostly too low.", "formation_energies": "They are VASP's, all lowered by 0.04 eV, which is our DFT code's difference from it on single points at a charge of +2, each with its own elements. That is because VASP's PAW files here are lighter."}, "values": {"stable_charges": [2, 0], "further_charges_may_be_stable": true, "transition_levels": [{"charges": "+2/0", "above_valence_band_eV": 0.52, "below_conduction_band_eV": 0.36}], "formation_energy_with_fermi_level_at_valence_band_top_eV": {"+2": 0.76, "0": 1.79}, "formation_energy_with_fermi_level_in_mid_gap_eV": 1.64, "growth_for_these_energies": {"favours_the_defect": "most", "chemical_potentials_from_elements_at_0_K_eV": {"Mg": -0.54}, "in_equilibrium_with": ["elemental Ga", "solid Mg₃Sb₂ from the Materials Project"]}}, "bader_charges": {"method": "Bader's partition of r²SCAN+rVV10's density in our DFT code, on VASP's structures and spins, in units of e. They are usually much smaller than formal charges.", "by_the_cell's_charge": {"+2": {"guest": 1.63, "nearest_neighbours": [{"element": "Ga", "count": 4, "mean_charge": 0.2, "in_the_perfect_crystal": 0.37}, {"element": "Sb", "count": 6, "mean_charge": -0.48, "in_the_perfect_crystal": -0.37}]}, "0": {"guest": 1.54, "nearest_neighbours": [{"element": "Ga", "count": 1, "mean_charge": 0.13, "in_the_perfect_crystal": 0.37}, {"element": "Sb", "count": 4, "mean_charge": -0.7, "in_the_perfect_crystal": -0.37}]}}}, "second_code": {"method": "Our DFT code repeated the stable states in r²SCAN+rVV10 as single points on VASP's structures and spins, with its own PAW files and its own energies of the elements. It then searched each for a lower electronic state, with the spin free and the atoms held. The structures, the band edges, any change in a larger supercell and any hydrogen-like estimate are taken from the first calculation, so those aren't checked.", "levels_above_valence_band": {"(+2/0)": {"VASP_eV": 0.52, "dft_eV": 0.53, "difference_as_percent_of_the_gap": 2.0}}, "formation_energy_from_the_elements_in_mid_gap": {"VASP_eV": 1.13, "dft_eV": 1.09, "difference_as_percent": -3.1}, "search_by_charge": {"+2": "It found no state more than 0.05 eV lower.", "0": "It found no state more than 0.05 eV lower."}}}, "HSE06": {"method": {"name": "HSE06 supercell at one k-point, with the atoms relaxed from where r²SCAN+rVV10 left them after a search in PBEsol, and from the structures that were supplied afterwards, and corrected for its size, with r²SCAN+rVV10's changes of energy in a larger supercell of 128 atoms at four k-points", "program": "Our DFT code, after the semilocal runs in VASP 6.6.1, with our own scripts for the search, the relaxations and the size correction", "known_error": "As it's run here, against 9 measured levels of interstitials (all in Si or Ge), this method was 0.13 eV off on average, or 12% of the gap (28% at worst), where guessing mid-gap is 26% off. Any that it didn't find in the gap (2) count as at its edge. That missed our pass mark, since it lacked over a fifth of the levels. It gave no value for 1 more. The tests of the method as it's run here weren't blind: the calculation, and our rules for which values count, were refined after results on those cases had been seen, though nothing was fitted to them."}, "values": {"stable_charges": [2, 0], "further_charges_may_be_stable": true, "transition_levels": [{"charges": "+2/0", "above_valence_band_eV": 0.51, "below_conduction_band_eV": 0.36}]}}, "DD-RSH-CAM": {"method": {"name": "DD-RSH-CAM supercell at one k-point, with the atoms relaxed from where r²SCAN+rVV10 left them after a search in PBEsol, and from the structures that were supplied afterwards, and corrected for its size, with r²SCAN+rVV10's changes of energy in a larger supercell of 128 atoms at four k-points", "program": "Our DFT code, after the semilocal runs in VASP 6.6.1, with our own scripts for the search, the relaxations and the size correction", "known_error": "As it's run here, against 9 measured levels of interstitials (all in Si or Ge), this method was 0.23 eV off on average, or 20% of the gap (54% at worst), and mostly too high, where guessing mid-gap is 26% off. Any that it didn't find in the gap (2) count as at its edge. That missed our pass mark, since it lacked over a fifth of the levels. It gave no value for 1 more. The tests of the method as it's run here weren't blind: the calculation, and our rules for which values count, were refined after results on those cases had been seen, though nothing was fitted to them."}, "values": {"host_band_gap_eV": 1.01, "stable_charges": [2, 0], "further_charges_may_be_stable": true, "transition_levels": [{"charges": "+2/0", "above_valence_band_eV": 0.5, "below_conduction_band_eV": 0.52}]}}}, "formation_energy_from_the_elements_in_mid_gap": {"about": "The guest comes from its element at 0 K, and any atom that it replaces returns to its own, so no compound limits their chemical potentials. The Fermi level is in the middle of HSE06's gap, and each method has its own lowest charge there. The elements have r²SCAN's structures and magnetic orders in each method, but for weak moments and moves worth under 0.05 eV, and any change that r²SCAN found in a larger supercell is added in each. Unless it's noted otherwise, the r²SCAN and rev-vdW-DF2 values are VASP's, shifted by our DFT code's difference from it on single points in r²SCAN. The HSE06 value comes from the same code and supercells as its levels, with no dispersion forces. The rev-vdW-DF2 value comes from single points in VASP on r²SCAN's structures and spins, at each charge within 0.5 eV of the lowest in r²SCAN. HSE06's and rev-vdW-DF2's formation energies haven't been checked against measurements. The charge in mid-gap is +2 in r²SCAN+rVV10, +2 in HSE06, 0 in rev-vdW-DF2.", "r²SCAN+rVV10": {"program": "VASP, shifted towards our DFT code", "charge": 2, "energy_eV": 1.09}, "HSE06": {"program": "our DFT code", "charge": 2, "energy_eV": 1.25, "by_charge_with_fermi_level_at_valence_band_top_eV": {"+2": 0.37, "0": 1.4}}, "rev-vdW-DF2": {"program": "VASP, shifted towards our DFT code", "charge": 0, "energy_eV": 1.08}, "agreement": {"on_the_sign": "they agree", "spread_eV": 0.17, "spread_as_percent_of_the_mean_size": 15}}, "explaining_quantities": {"about": "These are for the first supercell, and the charges that came out stable, except those whose energy is only an estimate. Each functional relaxes from the last one's structure, and stops once it's predicted to gain under 8 meV more (16 in r²SCAN, after its first step), so distances may be a few hundredths of an Å off its own minimum, or still the last one's. One k-point can split bonds that should be equal, by as much as 6% for a soft centre in a narrow gap, and so a splitting of that size doesn't show a real distortion. A guest's move off its site may be false too. Orbitals are Kohn–Sham ones at the supercell's one k-point, which misses the band edges, and count from that functional's own valence-band top with no correction for the cell's charge, so they aren't transition levels. The nearest atoms needn't all be bonded.", "host_band_edges_on_r²SCAN+rVV10's_structure_with_the_mean_potentials_aligned": {"r²SCAN+rVV10": {"valence_band_top_eV": 0.0, "conduction_band_bottom_eV": 0.5}, "HSE06": {"valence_band_top_eV": -0.2, "conduction_band_bottom_eV": 0.67}}, "host_static_permittivity_in_r²SCAN_principal_values": [16.3, 16.3, 16.3], "r²SCAN+rVV10": {"moments_and_shares": "within VASP's atomic spheres", "by_charge": {"+2": {"no_atom_moved_in_this_functional": true, "nearest_atoms_Å": {"Ga": [2.78, 2.78, 2.79, 2.81], "Sb": [3.08, 3.08, 3.08, 3.08, 3.09, 3.09]}, "largest_move_of_a_host_atom_Å": 0.16, "the_cell's_moment_μB": 0, "highest_filled_orbital": {"eV": -0.21, "percent_on_the_guest": 0}, "lowest_empty_orbital": {"eV": 0.85, "percent_on_the_guest": 12}}, "0": {"no_atom_moved_in_this_functional": true, "nearest_atoms_Å": {"Sb": [2.63, 2.78, 2.78, 2.79], "Ga": [2.73]}, "largest_move_of_a_host_atom_Å": 2.55, "the_cell's_moment_μB": 0, "highest_filled_orbital": {"eV": -0.12, "percent_on_the_guest": 0}, "lowest_empty_orbital": {"eV": 1.13, "percent_on_the_guest": 0}}}}, "HSE06": {"moments_and_shares": "Hirshfeld's and Voronoi's, in our DFT code", "by_charge": {"+2": {"no_atom_moved_in_this_functional": true, "nearest_atoms_Å": {"Ga": [2.78, 2.78, 2.79, 2.81], "Sb": [3.08, 3.08, 3.08, 3.08, 3.09, 3.09]}, "largest_move_of_a_host_atom_Å": 0.16, "the_cell's_moment_μB": 0, "highest_filled_orbital": {"eV": -0.27, "percent_on_the_guest": 0}, "lowest_empty_orbital": {"eV": 1.18, "percent_on_the_guest": 18}}, "0": {"no_atom_moved_in_this_functional": true, "nearest_atoms_Å": {"Sb": [2.63, 2.78, 2.78, 2.79], "Ga": [2.73]}, "largest_move_of_a_host_atom_Å": 2.55, "the_cell's_moment_μB": 0, "highest_filled_orbital": {"eV": -0.18, "percent_on_the_guest": 2}, "lowest_empty_orbital": {"eV": 1.52, "percent_on_the_guest": 1}}}}, "DD-RSH-CAM": {"moments_and_shares": "Hirshfeld's and Voronoi's, in our DFT code", "by_charge": {"+2": {"no_atom_moved_in_this_functional": true, "nearest_atoms_Å": {"Ga": [2.78, 2.78, 2.79, 2.81], "Sb": [3.08, 3.08, 3.08, 3.08, 3.09, 3.09]}, "largest_move_of_a_host_atom_Å": 0.16, "the_cell's_moment_μB": 0, "highest_filled_orbital": {"eV": -0.24, "percent_on_the_guest": 0}, "lowest_empty_orbital": {"eV": 1.12, "percent_on_the_guest": 19}}, "0": {"nearest_atoms_Å": {"Sb": [2.62, 2.77, 2.77, 2.78], "Ga": [2.74]}, "largest_move_of_a_host_atom_Å": 2.54, "the_cell's_moment_μB": 0, "highest_filled_orbital": {"eV": -0.16, "percent_on_the_guest": 1}, "lowest_empty_orbital": {"eV": 1.52, "percent_on_the_guest": 1}}}}}, "structure": {"host": {"relaxed_in": "r²SCAN+rVV10", "relaxed_by": "our DFT code", "cell": {"a": 6.105}, "sites": [["Ga", "4a", 0, 0, 0], ["Sb", "4c", 0.25, 0.25, 0.25]], "starting_structure": "a calculated one from the Materials Project"}, "defect_in_r²SCAN+rVV10": {"supercell_vectors_Å": [[9.157, 0.0, -9.157], [0.0, 9.157, -9.157], [9.157, 9.157, 0.0]], "the_16_nearest_atoms_from_the_guest_by_charge_Å": {"+2": [["Ga", 1.6, -1.61, -1.6], ["Ga", -1.6, -1.6, 1.61], ["Ga", -1.61, 1.62, -1.61], ["Ga", 1.62, 1.61, 1.63], ["Sb", -0.01, -0.01, -3.08], ["Sb", -3.08, 0.0, 0.0], ["Sb", 3.08, -0.01, 0.02], ["Sb", 0.0, 3.08, 0.01], ["Sb", 0.0, -3.09, 0.01], ["Sb", 0.01, -0.01, 3.09], ["Ga", 1.55, 1.54, -4.58], ["Ga", 4.59, 1.53, -1.54], ["Ga", 1.55, 4.58, -1.54], ["Ga", -4.58, 1.54, 1.56], ["Ga", -4.58, -1.56, -1.54], ["Ga", -1.55, -1.56, -4.58]], "0": [["Sb", -1.48, 1.6, -1.47], ["Ga", 1.59, -1.54, 1.59], ["Sb", 1.74, -1.61, -1.45], ["Sb", -1.45, -1.61, 1.74], ["Sb", 1.65, 1.52, 1.66], ["Ga", -2.93, -0.02, -2.93], ["Ga", 0.13, 3.03, -2.93], ["Ga", -2.93, 3.03, 0.13], ["Ga", 0.15, -3.1, -2.92], ["Ga", -2.92, -3.1, 0.16], ["Ga", 3.21, -0.04, -2.93], ["Ga", -2.94, -0.04, 3.22], ["Ga", 3.19, 3.01, 0.14], ["Ga", 0.13, 3.01, 3.2], ["Ga", 3.26, -3.17, 0.08], ["Ga", 0.07, -3.17, 3.27]]}}}, "notes": {"on all the methods": ["Charges from +2 to 0 were calculated, in a supercell of 54 atoms whose images lie 12.9 Å apart. There, at one mean-value k-point, away from Γ, VASP relaxed 45 defect structures with PBEsol, and then, with r²SCAN+rVV10, the best at each charge that the defect held. A relaxation stops, often at its first step in the second functional, once it is predicted to gain under 4 meV more in the first or 8 meV in the second (16 after its first step), and that gain is counted. One that runs out of steps may have up to 50 meV left. The size correction (after Kumagai and Oba) uses a static permittivity of 16.3. Across a direct gap of only 0.53 eV that permittivity may be too large, and so the correction too small. Of the structures in PBEsol, 36 began from random places, at charges of +2, +1 and 0, and nine of these came to no usable end. Where PBEsol left other forms near the best there, the lowest few were relaxed in r²SCAN+rVV10 too. That stage found no clearly lower state that is counted. After all that, two more structures were supplied, since other runs of ours suggested a lower state or a further stable charge. At +1 and 0 there were two that we had reached by relaxations, at this charge or others, from a structure that our searches by DFT had found for another guest in this crystal. Each was relaxed in r²SCAN+rVV10 in the first supercell and, if it was sound there, in the larger one, which decides. That lowered r²SCAN+rVV10's own state by 1.14 eV at 0. At +1 it came to no usable end in r²SCAN+rVV10. Each form that we had reached so was also tried in PBEsol at any nearby charge where it seemed promising, and only the best were supplied.", "No run was made at a negative charge, since the search stops where PBEsol shows no level of the defect's own for more electrons, so such a state isn't ruled out.", "But for what was supplied, only its likeliest places and some random ones were calculated, so a lower one may have been missed.", "A guest that takes a host atom's site, and leaves that atom between the others, can count as this defect too, but the search often misses such forms. The values aren't compared with those of the two as separate defects, which may cost less.", "At a charge of 0 it has in effect taken one Ga's site in the first supercell, so the atom without a site is the host's.", "Only the nearest neighbours are listed, so longer bonds may be left out.", "Every value leaves out spin–orbit coupling, which in r²SCAN+rVV10 narrows the host's gap by 0.22 eV (42%).", "The host was relaxed with its symmetry kept. On a coarser k-mesh that both codes took, VASP's gap with the supercell's PAW files differs from our DFT code's in HSE06 by +0.007 eV (+0.8%), and in DD-RSH-CAM by +0.060 eV (+5.9%). The conduction-band bottom is set by our DFT code's gap, so depths below it from VASP's cells would change by as much against VASP's own.", "DD-RSH-CAM's share of exact exchange comes from the electronic permittivity in r²SCAN, and wasn't made self-consistent. Fitted to the screening in the random-phase approximation on r²SCAN's bands, its inverse range is 1.16 Å⁻¹.", "The search can still miss a lower structure. In 91 settled defects of a random sample, twelve further random starting structures at each charge that they held lowered the least energy at some Fermi level by over 0.1 eV in 11, in r²SCAN's first supercell. The median of those falls was 0.4 eV (17% of the gap), and the largest 1.9 eV. Counting unstable charges too, 27 of 424 states fell by over 0.1 eV. This record's values include no such further random structures.", "To scale any error here, 0.1 eV is 11% of this crystal's gap in HSE06. The tests and other runs of ours that the methods' notes cite mostly used earlier builds of the programs."], "on r²SCAN+rVV10": ["Aligned by the mean electrostatic potential, HSE06's valence-band top lies 0.20 eV below r²SCAN+rVV10's, and its conduction-band bottom 0.18 eV above r²SCAN+rVV10's, whose gap is 0.50 eV with the supercell's settings. Unless it is said below, a deep level stays put while those edges move, so its depth changes by that edge's shift.", "With r²SCAN+rVV10, VASP also relaxed the states that are stable or nearly so in a larger supercell, of 128 atoms whose images lie 17.3 Å apart, and corrected them likewise. That changed their energies by 0.00 eV at +2, 0.00 eV at +1 and −0.02 eV at 0. In that cell they and the perfect crystal were last relaxed with four k-points in place of one, which by itself changed their energies by up to 0.04 eV, except that a state with a trapped or a widely spread carrier kept one, and takes that change from a state without it. The results include those changes, while the structures are the first cell's. Any other charge takes the change of the nearest one that was repeated. Counting from the valence-band top, the first cell alone gave (+2/0) at 0.53 eV.", "The level (+2/0) takes more than one electron at once (negative U), and there the charge +1 lies 0.35 eV higher by a hydrogen-like estimate.", "At a charge of +2, it has 4 Ga at 2.78 to 2.81 Å and 6 Sb at 3.08 Å. At a charge of 0, it has 4 Sb at 2.63 to 2.79 Å and 1 Ga at 2.73 Å, and one Ga atom has moved 2.5 Å away from it.", "From its element at 0 K, whatever else that would form, it costs 0.54 eV less.", "The chemical potentials rest on energies at 0 K in r²SCAN+rVV10, by our DFT code, of the elements, the host and any competing phases, each relaxed within its symmetry and searched for lower magnetic states in small cells. Those phases were picked from lists of known and predicted crystals by earlier calculations and learned potentials' estimates, so one may have been missed. Unmeasured cells that seem to be only the host with a little of the guest weren't counted."], "on HSE06": ["Our DFT code then relaxed the perfect cell and five of the defect's structures in HSE06, on the same lattice but without dispersion forces. The perfect cell's atoms hardly moved. The valence-band top is the perfect cell's highest level, moved by HSE06's step from its k-point to the true top, and the gap of 0.9 eV is HSE06's by our DFT code.", "At each structure's end our DFT code searched for a lower electronic state, with the net spin free. The atoms were held in that search, so it can miss a state that is lower only once they have moved. For the states that count it found none more than 0.03 eV lower.", "Last, this hybrid relaxed the defect straight from each supplied structure. At 0 that gave the state that counts, whose gain on relaxing is from there. At +1 that came to no usable end.", "With r²SCAN+rVV10, VASP also relaxed the states that are stable or nearly so in a larger supercell, of 128 atoms whose images lie 17.3 Å apart, and corrected them likewise. That changed their energies by 0.00 eV at +2, 0.00 eV at +1 and −0.02 eV at 0. In that cell they and the perfect crystal were last relaxed with four k-points in place of one, which by itself changed their energies by up to 0.04 eV, except that a state with a trapped or a widely spread carrier kept one, and takes that change from a state without it. HSE06 wasn't run in that cell, and its energies at those charges are given the same changes. Any other charge takes the change of the nearest one that was repeated.", "As the Fermi level rises through the gap, the defect's charge goes from +2 to 0. (+2/0) lies 0.51 eV above the valence-band top and 0.36 eV below the conduction-band bottom. It takes more than one electron at once (negative U), and there the charge +1 lies 0.25 eV higher. No negative state was found to be stable in the gap.", "Counting from the valence-band top, the study from r²SCAN+rVV10's energies, in the same gap, has (+2/0) at 0.52 eV.", "At a charge of +2, it has 4 Ga at 2.78 to 2.81 Å and 6 Sb at 3.08 Å. At a charge of 0, it has 4 Sb at 2.63 to 2.79 Å and 1 Ga at 2.73 Å, and one Ga atom has moved 2.5 Å away from it.", "The defect's own relaxation in HSE06 gained 0.00 eV at +2, 0.00 eV at +1 and 0.00 eV at 0.", "The following capture's numbers are only for information, and aren't settled, since one of its two states isn't counted as stable. At a charge of +1 the defect can capture an electron from the conduction-band bottom, which frees 0.61 eV. The atoms then rearrange, by 24.4 amu^½ Å in mass-weighted distance, and give 0.88 eV to phonons, which is more than that, so it gives off no light. An atom moves by 1.5 Å or more, even to the nearest copy of the final structure. Any error in HSE06's gap passes into these energies. So this capture's relaxation may include a step from one well to another, which one pair of parabolas doesn't describe, and no phonon energy, Huang–Rhys factor, barrier or width is given. This capture is at the level (+1/0), 0.27 eV above the valence-band top and 0.61 eV below the conduction-band bottom. That isn't among the levels above, since the state at a charge of +1 misses being stable by 0.25 eV where it comes nearest. In that state, with one unpaired electron and 47% of the atoms' spin on one Mg, two Sb and two Ga, it has 4 Ga at 2.80 Å and 6 Sb at 3.02 to 3.09 Å. The guest has a host atom's site at a charge of 0 but not at +1, so the zero-phonon line and any relaxation energy include that rearrangement, which a capture may not bring about."], "on DD-RSH-CAM": ["Our DFT code then relaxed the perfect cell and five of the defect's structures in DD-RSH-CAM, on the same lattice but without dispersion forces. The perfect cell's atoms hardly moved. The valence-band top is the perfect cell's highest level, moved by DD-RSH-CAM's step from its k-point to the true top, and the gap of 1.0 eV is DD-RSH-CAM's by our DFT code. DD-RSH-CAM's share of exact exchange falls from 100% at short range to 7% at long range, which is the inverse of the crystal's electronic permittivity, and is half way between at 0.4 Å.", "At each structure's end our DFT code searched for a lower electronic state, with the net spin free. The atoms were held in that search, so it can miss a state that is lower only once they have moved. For the states that count it found none more than 0.03 eV lower.", "Last, this hybrid relaxed the defect straight from each supplied structure. At 0 that gave the state that counts, whose gain on relaxing is from there. At +1 that came to no usable end.", "With r²SCAN+rVV10, VASP also relaxed the states that are stable or nearly so in a larger supercell, of 128 atoms whose images lie 17.3 Å apart, and corrected them likewise. That changed their energies by 0.00 eV at +2, 0.00 eV at +1 and −0.02 eV at 0. In that cell they and the perfect crystal were last relaxed with four k-points in place of one, which by itself changed their energies by up to 0.04 eV, except that a state with a trapped or a widely spread carrier kept one, and takes that change from a state without it. DD-RSH-CAM wasn't run in that cell, and its energies at those charges are given the same changes. Any other charge takes the change of the nearest one that was repeated.", "As the Fermi level rises through the gap, the defect's charge goes from +2 to 0. (+2/0) lies 0.50 eV above the valence-band top and 0.52 eV below the conduction-band bottom. It takes more than one electron at once (negative U), and there the charge +1 lies 0.20 eV higher. No negative state was found to be stable in the gap.", "Counting from the valence-band top, the study from r²SCAN+rVV10's energies, in HSE06's gap of 0.9 eV, has (+2/0) at 0.52 eV. That puts (+2/0) 0.36 eV below HSE06's conduction-band bottom.", "At a charge of +2, it has 4 Ga at 2.78 to 2.81 Å and 6 Sb at 3.08 Å. At a charge of 0, it has 4 Sb at 2.62 to 2.78 Å and 1 Ga at 2.74 Å, and one Ga atom has moved 2.5 Å away from it.", "The defect's own relaxation in DD-RSH-CAM gained 0.00 eV at +2, 0.00 eV at +1 and 0.01 eV at 0.", "The following capture's numbers are only for information, and aren't settled, since one of its two states isn't counted as stable. At a charge of +1 the defect can capture a hole from the valence-band top, which frees 0.70 eV. The atoms then move, by 1.7 amu^½ Å in mass-weighted distance, and give 0.08 eV to phonons, so the emission peaks at 0.62 eV. Of that relaxation, 0.03 eV is the correction for the cell's size, mostly for the ions' polarisation beyond it. The motion and its forces are only those within the cell. They relax too little within the cell for the phonons' energy to be told from noise, but by a classical estimate the band is 0.15 eV wide at half its height at 300 K. As it came, that energy is 21 meV, for a Huang–Rhys factor of 3.7, which is only for information. The two states' parabolas cross 1.3 eV up, which is the classical barrier to capture without light. Any error in DD-RSH-CAM's gap passes into these energies. This capture is at the level (+2/+1), 0.70 eV above the valence-band top and 0.32 eV below the conduction-band bottom. That isn't among the levels above, since the state at a charge of +1 misses being stable by 0.20 eV where it comes nearest. In that state, with one unpaired electron and 45% of the atoms' spin on one Mg, two Sb and two Ga, it has 4 Ga at 2.80 Å and 6 Sb at 3.02 to 3.09 Å."]}, "run_times": ["HSE06 single point, with a search for lower states, in our DFT code (54 atoms): 175 s on 8 vCPUs (AMD EPYC).", "HSE06 relaxation, with a search for lower states, in our DFT code, 4 runs (54 to 55 atoms): 77 to 512 s each on 8 vCPUs (AMD EPYC).", "HSE06 band edges of the host in our DFT code (2 atoms): 7 s on 16 vCPUs (AMD EPYC).", "DD-RSH-CAM single point, with a search for lower states, in our DFT code, 2 runs (54 to 55 atoms): 104 to 216 s each on 8 vCPUs (AMD EPYC).", "DD-RSH-CAM relaxation, with a search for lower states, in our DFT code, 4 runs (54 to 55 atoms): 134 to 659 s each on 8 vCPUs (AMD EPYC).", "DD-RSH-CAM band edges of the host in our DFT code (2 atoms): 6 s on 16 vCPUs (AMD EPYC).", "HSE06 relaxation, with a search for lower states, in our DFT code, 3 runs (55 atoms): 12 to 14 s each on one H100.", "HSE06 single point, with a search for lower states, in our DFT code (55 atoms): 10 s on one H100.", "DD-RSH-CAM relaxation, with a search for lower states, in our DFT code, 2 runs (55 atoms): 19 to 54 s each on one H100.", "HSE06 single point of a reference in our DFT code (2 atoms): 17 s on 8 vCPUs (AMD EPYC).", "r²SCAN+rVV10 single point, with a search for lower states, in our DFT code, 3 runs (54 to 55 atoms): 42 to 74 s each on 8 vCPUs (AMD EPYC, AMD EPYC 9755).", "r²SCAN+rVV10 single point of a reference in our DFT code (2 atoms): 5 s on 8 vCPUs (Intel Xeon)."]}